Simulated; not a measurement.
{"step": "MoI4* + H* → MoI3* + HI*", "face": "β-Mo₂N(001)", "about": "Part of a network of reactions for the thermal atomic layer deposition of Mo2N on itself. The slab was cut from the crystal at rev-vdW-DF2's lattice (a = 4.244, c = 7.987 Å), and is 10.3 Å thick, with its lowest 67% of atoms held and Mo and N outermost. In rev-vdW-DF2 it had the lowest surface energy of 12 endings with the film's own formula, of 8 low-index faces that aren't polar, each in its smallest cell. In rev-vdW-DF2's tests of this slab with Cl, CO and an adatom, a finer k-mesh than the energies' moved an energy of adsorption by up to 0.03 eV (1.3%), a wider cell (where the site was the same) by 0.01 eV (0.4%), and more held layers by 0.01 eV (0.6%), where the percentages are of those energies' mean size. In rev-vdW-DF2 3.5% of the bulk crystal's phonon modes are imaginary, down to 125i cm⁻¹, so it may distort, though this slab didn't. By that functional's static energies this ending would take up more N wherever the film is stable, so a lone fragment here binds to a face that would probably be partly covered. Vibrations are taken on a rigid slab, so by the reduced mass the stretch of a bond to one of its N, other than H's, can be a quarter or more too low. The film is taken to be this form of the crystal, though it may grow in another, or be amorphous.", "method": "Plane-wave PAW DFT in our DFT code. rev-vdW-DF2 made the structures and vibrations, from starts that learned potentials proposed, and r²SCAN+rVV10, optB88-vdW and RPBE are single points on those structures. optB88-vdW is close kin to rev-vdW-DF2, so their agreement shows little, and RPBE has no dispersion, so it binds large fragments too weakly. A star marks what is adsorbed. Each fragment is alone in its cell on a clean face, where a film that grows is crowded and rough. Energies are electronic, with no zero-point energy unless they say so. The slab is Mo72N36, with its lowest 72 atoms held, in a cell of 1.08 nm² by 25 Å, with a dipole correction. Its k-mesh is 2×2 shifted for structures and 3×3 shifted for energies, which are extrapolated from a Gaussian smearing of 0.2 eV. Each energy had a search for lower electronic states. rev-vdW-DF2's also tested for a magnet, and the other methods have spin only where it found one. Reactants and products are each at their lowest found, and apart, from runs that aren't among those timed here. For a metal complex that any cycle doses, a whole silane, H2, O2, O3 and N2O, that is only among the forms in which it lands from the gas.", "search": "The learned potential PET-MAD began 36 scans and 80 guesses with the bonds half made, and refined the lowest.", "known_errors": ["Against 9 binding energies of H, O and small molecules on Ru, Rh and Ir, derived from measurements, the mean absolute error was 0.33 eV (29% of the mean size) in rev-vdW-DF2, 0.49 (43%) in r²SCAN+rVV10, 0.33 (29%) in optB88-vdW and 0.29 (25%) in RPBE. In rev-vdW-DF2, all of them were too strong. RPBE's error is mostly that of NH₃ and two alkanes, which it binds too weakly or not at all. In rev-vdW-DF2, 7 differences between them of over 0.2 eV (0.61 on average) were 25% off, and 100% had the right sign. So rev-vdW-DF2 missed our pass mark (0.2 eV and 25%, with differences under 50% off and 85% right in sign). Trends between faces are barely tested. No measured case had a halogen, a precursor or a large ligand, or was on Mo or a compound.", "In all 26 whole reactions that were checked against tabulated enthalpies (of metal halides, carbonyls and RuO₄), all four methods put the way from the gaseous precursor to the film too far uphill, by a mean 1.6 to 1.9 eV a molecule (47% to 57% of the mean size). Their spread doesn't show this error, and how it's shared among the steps is unknown.", "A random 162 steps were searched again on PET-MAD alone, about three times as hard and from another seed. In rev-vdW-DF2 its top was over 0.1 eV lower (about 14% of a typical barrier) in 24, and that much higher in 11. Only 10 of the lower ones were converged saddles that lead to the products, and those were at most 0.5 eV lower.", "As a test of the program alone, VASP made r²SCAN+rVV10 single points on the same structures for 1099 steps of smaller fragments without spin. Its barriers differed from our DFT code's by a mean 0.004 eV (0.6% of their mean size), and by at most 0.03."], "outcome": "Its barrier is unknown, which doesn't show that the step is slow. The search with the potential found no path from these reactants to these products.", "notes": ["MoI4* has no energy, as it relaxed to MoI2* + 2 I*."], "run_times": ["a search for a fragment's poses with the learned potential PET-MAD (113 atoms): 1,768 s on 16 vCPUs (Intel Xeon).", "a search for a step's saddles with the learned potential PET-MAD (114 atoms): 2,222 s on 16 vCPUs (Intel Xeon)."]}